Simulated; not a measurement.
{"fragment": "N2H4", "formula": "H4N2", "covered_by": "CH2CHCH2*, 3 in the cell, or 2.7 a nm²", "face": "Mo(321)", "about": "Part of a network of reactions for the thermal atomic layer deposition of Mo on itself. The slab was cut from the crystal at rev-vdW-DF2's lattice (a = 3.149 Å), and is 8.2 Å thick, with its lowest 45% of atoms held. It has narrow (110) terraces, between close-packed steps. In rev-vdW-DF2's tests of this slab with Cl, CO and an adatom, a finer k-mesh than the energies' moved an energy of adsorption by up to 0.02 eV (0.9%), a wider cell (where the site was the same) by 0.010 eV (0.5%), and more held layers by 0.007 eV (0.4%), where the percentages are of those energies' mean size.", "method": "Plane-wave PAW DFT in our DFT code. rev-vdW-DF2 made the structures and vibrations, from starts that learned potentials proposed, and r²SCAN+rVV10, optB88-vdW and RPBE are single points on those structures. optB88-vdW is close kin to rev-vdW-DF2, so their agreement shows little. RPBE has no dispersion, so it binds large fragments too weakly, to the slab and to each other. A star marks what is adsorbed. Energies are electronic, with no zero-point energy unless they say so. PET-MAD ran with D3 dispersion. The slab is Mo66, with its lowest 30 atoms held, in a cell of 1.11 nm² by 25 Å, with a dipole correction. Its k-mesh is 2×2 shifted for structures and 3×3 for energies, which are extrapolated from a Gaussian smearing of 0.2 eV. Each energy had a search for lower electronic states. rev-vdW-DF2's also tested for a magnet, and the other methods have spin only where it found one. In a bond or a structure the slab's atoms are marked (s) and the layer's (l), and z is from the slab's highest atom under the layer alone. Atoms count as bonded within 1.22 times the sum of their covalent radii plus 0.1 Å, and hollows of different stacking aren't told apart. Wavenumbers are with the slab held still, so by the reduced mass the stretch of a bond to one of its atoms is too low, by up to about half where that atom is much the lighter. The layer is held still too, so the stretch of a heavy atom's bond to one of its light atoms can be several times too low. The layer's copies are spectators, and whatever the equation names is added to them. Every structure has that same count, which stay whole on the slab but are arranged anew, and its energy is taken against the layer alone, as its own search arranged it, which needn't be the lowest way. What is added can squeeze the spectators into the rest of a small cell, which can cost more than on a wide face at this coverage. Only a metal atom that is added, bare or in a complex, may bond to spectators, and not if one of its ligands is their like. Any other bond to one counts as another species, and so as another step. Whether such a layer would form, or last at a process's temperature, isn't tested here.", "the_layer_alone_in_rev-vdW-DF2": {"copies_by_their_bonds": {"C to 1 Mo; C to 2 Mo; C to 3 Mo; H to 1 Mo (×2)": 3}}, "known_errors": ["Against 9 binding energies of H, O and small molecules on Ru, Rh and Ir, derived from measurements, the mean absolute error was 0.33 eV (29% of the mean size) in rev-vdW-DF2, 0.49 (43%) in r²SCAN+rVV10, 0.33 (29%) in optB88-vdW and 0.29 (25%) in RPBE. In rev-vdW-DF2, all of them were too strong. RPBE's error is mostly that of NH₃ and two alkanes, which it binds too weakly or not at all. In rev-vdW-DF2, 7 differences between them of over 0.2 eV (0.61 on average) were 25% off, and 100% had the right sign. So rev-vdW-DF2 missed our pass mark (0.2 eV and 25%, with differences under 50% off and 85% right in sign). Trends between faces are barely tested. No measured case had a halogen, a precursor or a large ligand, or was on Mo or a compound.", "That check is of clean faces. Among spectators only two values were checked, water's binding among O on Ru and CO's barrier to burning among O on Rh (with 0.44 of a layer, against the measured 0.5), and the mean absolute error was 0.18 eV (20% of the mean size) in rev-vdW-DF2, 0.33 (37%) in r²SCAN+rVV10, 0.18 (21%) in optB88-vdW and 0.27 (30%) in RPBE. These are too few for a pass.", "A lower arrangement may exist. A fragment that is no step's reactant has seldom had such a start.", "Of 161 random states and tops on covered faces, a search twice as long from another seed found one lower by over 0.1 eV for 29 (18%), by 1.12 eV at most, and only a higher one for 25. It found one for 1 of the 2 that had none.", "In 14 random cases with no spin in the narrower cells, VASP's r²SCAN+rVV10 gave the saddles' heights over their two ends within 0.008 eV of this program's on average (1.0% of their mean size), and 0.04 eV at worst."], "search": "The learned potential PET-MAD relaxed 68 starts, and then 32 changes to the lowest. Another learned potential relaxed the lowest again. DFT relaxed 4 of the proposed structures.", "reaction": "N2H4(g) → N2H4*", "its_energy_eV": {"covered": {"rev-vdW-DF2": -1.37, "r²SCAN+rVV10": -1.44, "optB88-vdW": -1.31, "RPBE": -0.22, "range": "1.22 eV, 112% of their mean size (0.13 eV without RPBE)", "signs": "agree"}, "clean": {"rev-vdW-DF2": -1.87, "r²SCAN+rVV10": -2.05, "optB88-vdW": -1.85, "RPBE": -1.14}}, "rise_from_the_clean_face_eV": {"rev-vdW-DF2": 0.51, "r²SCAN+rVV10": 0.61, "optB88-vdW": 0.54, "RPBE": 0.92, "range": "0.41 eV, 64% of their mean size (0.10 eV without RPBE)", "signs": "agree"}, "in_rev-vdW-DF2": {"bonded": "N to 1 Mo (×2)", "bonded_on_the_clean_face": "N to 1 Mo (×2)", "bonds_to_the_slab_Å": {"N1–Mo(s)": [2.29], "N4–Mo(s)": [2.28]}, "own_bonds_Å": {"N1–H2": 1.03, "N1–H3": 1.04, "N1–N4": 1.47, "N4–H5": 1.03, "N4–H6": 1.03}, "bader_charge_e": 0.0, "bader_charges_e": {"N1": -0.76, "H2": 0.35, "H3": 0.39, "N4": -0.74, "H5": 0.38, "H6": 0.38}, "work_function_eV": {"the_layer_alone": 3.6, "with_it": 2.84}, "wavenumbers_cm-1": "78 145 167 294 347 451 520 838 1018 1049 1156 1311 1511 1550 3050 3269 3283 3378", "to_the_nearest_spectators_Å": ["H5–H(l) 2.31", "H3–H(l) 2.34", "H6–H(l) 2.61"], "structure_Å": "N1 0.00 0.00 1.82; H2 0.43 -0.27 2.72; H3 0.62 0.69 1.33; N4 -1.29 0.68 2.01; H5 -1.84 0.12 2.68; H6 -1.16 1.62 2.40; Mo(s) -0.12 -1.36 -0.03; Mo(s) -2.21 0.51 -0.07; H(l) -2.64 -1.96 2.07; H(l) 2.90 1.22 1.19; H(l) 0.10 3.63 1.30"}, "run_times": ["a search for a fragment's layers with the learned potential PET-MAD (162 atoms): 6,556 s on 16 vCPUs (AMD EPYC).", "anneals by molecular dynamics, and relaxations with a learned potential, and not DFT (90 atoms): 117 s on one shared H100.", "relaxations with a learned potential, and not DFT, 2 runs (90 to 96 atoms): 1 to 3 s each on one shared H100.", "rev-vdW-DF2 relaxation of a slab in our DFT code, 9 runs (90 to 96 atoms): 74 to 466 s each on 16 vCPUs (AMD EPYC, Intel Xeon).", "rev-vdW-DF2 single point on a slab in our DFT code, with a search for lower electronic states, 4 runs (90 to 96 atoms): 73 to 850 s each on 16 vCPUs (AMD EPYC, Intel Xeon).", "a search for a fragment's poses with the learned potential PET-MAD (72 atoms): 180 s on 16 vCPUs (AMD EPYC).", "a search for a fragment's poses among spectators with the learned potential PET-MAD (96 atoms): 236 s on 16 vCPUs (AMD EPYC).", "r²SCAN+rVV10 single point on a slab in our DFT code, with a search for lower electronic states, 2 runs (90 to 96 atoms): 177 to 221 s each on 16 vCPUs (AMD EPYC, Intel Xeon).", "optB88-vdW single point on a slab in our DFT code, with a search for lower electronic states, 2 runs (90 to 96 atoms): 55 to 126 s each on 16 vCPUs (AMD EPYC, Intel Xeon).", "RPBE single point on a slab in our DFT code, with a search for lower electronic states, 2 runs (90 to 96 atoms): 47 to 49 s each on 16 vCPUs (AMD EPYC).", "rev-vdW-DF2 force constants of an adsorbate by finite differences in our DFT code (96 atoms): 708 s on 16 vCPUs (Intel Xeon)."]}